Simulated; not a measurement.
{"formula": "KPaP2", "space_group": "R-3m", "property": "spin–orbit splittings at the band edges", "method": {"name": "r²SCAN with spin–orbit coupling", "program": "dft", "known_error": "In our tests on 11 semiconductors with no atom heavier than tellurium, r²SCAN's split-off energies were typically 5% under the measured ones (in Carrier and Wei, arXiv:cond-mat/0403409), while its gaps are usually too narrow, and its spin splittings have had only one test against measurement (Sakano et al., arXiv:1205.3005)."}, "notes": ["The bands, and so the gap, were made self-consistent with spin–orbit coupling, with no atom moved.", "The crystal has an inversion, which with time reversal keeps every level twofold, so no band's spins are split.", "Coordinates of k are in the reciprocal axes of the conventional cell.", "The remaining notes are on the crystal's structure and ground state.", "Few compounds of Pa have been made, so a missing competing phase is likelier than usual.", "The gap in r²SCAN+rVV10 is typically 20 to 30% too narrow, by our tests."], "values": {"r²SCAN_gap_without_the_coupling_eV": 1.46, "r²SCAN_gap_with_the_coupling_eV": 1.37, "valence_top_at": "near k = (0.21, 0.21, 1.5)", "conduction_bottom_at": "near k = (0.01, 0.22, 1.44)", "valence_spin_splitting_meV": 0, "valence_spin_splitting_coefficient_α_eV_Å": 0, "conduction_spin_splitting_meV": 0, "conduction_spin_splitting_coefficient_α_eV_Å": 0}, "structure": {"cell": {"a": 4.153, "c": 22.04}, "sites": [["K", "3a", 0, 0, 0], ["Pa", "3b", 0, 0, 0.5], ["P", "6c", 0, 0, 0.2289]], "relaxed_in": "r²SCAN+rVV10", "starting_structure": "a calculated one from the Alexandria database"}, "ground_state": {"method": "r²SCAN+rVV10", "program": "dft", "energy_above_hull_meV_per_atom": 0, "magnetic_order": "none"}, "notes_on_the_results": {"notes": ["Without the coupling, neither edge is a threefold level that lies clear of the other bands, so no split-off energy is given."]}, "run_times": {"this_property": ["r²SCAN single point, 2 runs (4 atoms): 9 s (392 k-points) and 10 s (100 k-points) on 4 vCPUs (Intel Xeon).", "r²SCAN single point with band energies, 3 runs (4 atoms, 100 k-points): from 7 s (bands at 15 k-points) to 10 s (bands at 70 k-points) on 4 vCPUs (Intel Xeon), summing to 26 s.", "r²SCAN+SOC single point with band energies (4 atoms, 100 k-points, with a search for the band edges over many further k-points): 10 s on 16 vCPUs (Intel Xeon).", "Together these used 5.7 vCPU-minutes."]}}